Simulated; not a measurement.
{"formula": "Rb3Sc(OH)6", "space_group": "R-3c", "property": "spin–orbit splittings at the band edges", "method": {"name": "r²SCAN with spin–orbit coupling", "program": "dft", "known_error": "In our tests on 11 semiconductors with no atom heavier than tellurium, r²SCAN's split-off energies were typically 5% under the measured ones (in Carrier and Wei, arXiv:cond-mat/0403409), while its gaps are usually too narrow, and its spin splittings have had only one test against measurement (Sakano et al., arXiv:1205.3005)."}, "notes": ["The bands, and so the gap, were made self-consistent with spin–orbit coupling, with no atom moved.", "The crystal has an inversion, which with time reversal keeps every level twofold, so no band's spins are split.", "The remaining notes are on the crystal's structure and ground state.", "The gap in r²SCAN is typically 20 to 30% too narrow, by our tests."], "values": {"r²SCAN_gap_without_the_coupling_eV": 4.4, "r²SCAN_gap_with_the_coupling_eV": 4.39, "valence_top_at": "Γ", "conduction_bottom_at": "Γ", "valence_spin_splitting_meV": 0, "valence_spin_splitting_coefficient_α_eV_Å": 0, "conduction_spin_splitting_meV": 0, "conduction_spin_splitting_coefficient_α_eV_Å": 0}, "structure": {"cell": {"a": 11.376, "c": 11.408}, "sites": [["Rb", "18e", 0.3792, 0, 0.25], ["Sc", "6b", 0, 0, 0], ["O", "36f", 0.0162, 0.1603, 0.3913], ["H", "36f", 0.0563, 0.158, 0.3177]], "relaxed_in": "r²SCAN", "starting_structure": "a calculated one from the Materials Project"}, "ground_state": {"method": "r²SCAN", "program": "dft", "energy_above_hull_meV_per_atom": 10, "magnetic_order": "none"}, "notes_on_the_results": {"notes": ["Without the coupling, neither edge is a threefold level that lies clear of the other bands, so no split-off energy is given."]}, "run_times": {"this_property": ["r²SCAN+SOC single point with band energies (32 atoms, 3×3×3 k-mesh, with a search for the band edges over many further k-points): 15 s on 16 vCPUs (AMD EPYC)."]}}